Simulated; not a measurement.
{"formula": "TiRhSi2", "space_group": "Pnma", "property": "relaxed structure and formation energy", "method": {"name": "r²SCAN", "program": "dft", "known_error": "On alloys and other crystals with few anions or none in our tests, it missed measured formation enthalpies by 0.05 eV per atom and volumes by 1.5% on average. Its competing phases and elements may have used any of our builds. Put on one zero, their energies agreed within 0.13 meV per atom in nine of ten, but about one magnetic run in fifty ended in another state."}, "notes": ["A learned potential took the relaxation's first steps, and DFT finished it. No distortion of lower symmetry was looked for, except any that an order of spins or orbitals brings, so the crystal may be unstable against one.", "The hull is built from a list of measured and predicted phases of these elements, in the same method. Most of those were relaxed by a learned potential and then loosely by DFT, which in a few left the potential's cell as it was.", "In our tests the cohesive energies of 22 transition metals missed by 0.4 eV per atom on average, and a compound carries its elements' errors in proportion.", "The states at the Fermi level are averaged over about 0.1 eV.", "A label such as Si1 counts that element's sites, in the structure's order.", "The formation energy is relative to ω-Ti (lower in r²SCAN than its usual form), fcc Rh and diamond Si.", "Our list of phases has no other structure of this formula, so none was compared."], "structure": {"cell": {"a": 6.216, "b": 3.902, "c": 9.253}, "sites": [["Ti", "4c", 0.2498, 0.25, 0.1882], ["Rh", "4c", 0.0833, 0.25, 0.9028], ["Si", "4c", 0.2263, 0.25, 0.4782], ["Si", "4c", 0.4549, 0.25, 0.8372]], "relaxed_in": "r²SCAN", "before_relaxation": {"source": "a calculated one from the Alexandria database", "space_group": "Pnma", "cell": {"a": 6.25, "b": 3.924, "c": 9.316}, "sites": [["Ti", "4c", 0.2488, 0.25, 0.1892], ["Rh", "4c", 0.0837, 0.25, 0.9032], ["Si", "4c", 0.2251, 0.25, 0.4789], ["Si", "4c", 0.4559, 0.25, 0.8366]]}}, "values": {"formation_energy_eV_per_atom": -0.759, "energy_above_hull_meV_per_atom": 62, "cohesive_energy_eV_per_atom": 5.62, "band_gap_eV": 0.0, "states_at_fermi_level_per_eV_per_atom": 0.46, "unenhanced_sommerfeld_coefficient_mJ_per_K2_per_mol_of_atoms": 1.09, "density_g_per_cm3": 6.12, "volume_Å3_per_atom": 14.03, "magnetic_order": "none", "dimensions_of_bonding": 3, "is_polar": false, "nearest_neighbours_Å": {"Rh–Si": 2.36, "Ti–Si": 2.69}, "neighbours": {"Ti": "7 Si (3 at 2.69, 2 at 2.71 and 2 at 2.76 Å), 5 Rh (1 at 2.84 and 4 at 2.97 Å) and 2 Ti at 3.31 Å", "Rh": "5 Si (1 at 2.36, 3 at 2.39 and 1 at 2.48 Å), 5 Ti (1 at 2.84 and 4 at 2.97 Å) and 2 Rh at 2.85 Å [cuboctahedron]", "Si1": "3 Rh (2 at 2.39 and 1 at 2.48 Å), 3 Si (1 at 2.40 and 2 at 2.60 Å) and 3 Ti (1 at 2.69 and 2 at 2.76 Å)", "Si2": "2 Rh at 2.36 and 2.39 Å, 3 Si (1 at 2.40 and 2 at 2.60 Å) and 4 Ti (2 at 2.69 and 2 at 2.71 Å)"}, "lowest_mixture_of_other_formulas": [{"formula": "RhSi", "space_group": "Pnma", "share_of_atoms": 0.5, "formation_energy_eV_per_atom": -0.846, "structure_is_from": "the Materials Project"}, {"formula": "TiSi", "space_group": "Pnma", "share_of_atoms": 0.5, "formation_energy_eV_per_atom": -0.796, "structure_is_from": "the Materials Project"}], "energy_above_that_mixture_meV_per_atom": 62}, "notes_on_the_results": {"notes": ["No lower state came from starting with parallel or opposed spins. The first, coarse run had moments, which died in the relaxation."]}, "run_times": {"relaxation_and_ground_state": ["The learned potential PET-MAD, first guess at the structure, which DFT may not use (16 atoms): 12 s on 4 vCPUs (AMD EPYC).", "r²SCAN single point, 2 runs (16 atoms): 11 s (144 k-points, light settings) and 25 s (36 k-points, spin-polarised) on 4 vCPUs (AMD EPYC).", "r²SCAN single point, 9 runs: from 9 s (16 atoms, 384 k-points) to 29 s (32 atoms, 72 k-points, spin-polarised, light settings) on 16 vCPUs (AMD EPYC), summing to 2.2 min.", "r²SCAN relaxation, 2 runs (16 atoms, 168 k-points, spin-polarised, 7 steps): 28 to 30 s each on 16 vCPUs (AMD EPYC).", "r²SCAN single point with band energies (16 atoms, 210 k-points, bands at 205 k-points): 11 s on 16 vCPUs (AMD EPYC).", "Together these used 57 vCPU-minutes."]}}